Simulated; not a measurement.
{"formula": "BaNbF6", "space_group": "C2/m", "property": "Bader charges", "method": {"name": "r²SCAN, with Bader's analysis of the density", "program": "our DFT code", "known_error": "In our tests on over 100 crystals, our DFT code's and VASP's mean charges of an element differed by 0.01 e in the median, and by about 0.3 e at most, in perchlorates, where our DFT code's match a calculation with all the electrons."}, "notes": ["A Bader charge is not an oxidation state: in a salt it's usually smaller, and in an alloy it also counts how the atoms share the space.", "Our own script averages the atoms' charges, and gives any maximum of the density on a bond between two like atoms of a non-metal or metalloid to those atoms.", "The remaining notes are on the crystal's structure and ground state.", "r²SCAN can choose the wrong magnetic order, or give one to a crystal that really has none."], "caution": "The crystal's structure or ground state is in some doubt; see the notes after the results.", "values": {"mean_charges_e": {"Ba": 1.79, "Nb": 2.71, "F": -0.75}, "mean_basin_volumes_Å3": {"Ba": 23.5, "Nb": 10.6, "F": 14.6}}, "structure": {"cell": {"a": 6.718, "b": 7.646, "c": 4.822, "beta": 100.92}, "sites": [["Ba", "2a", 0, 0, 0], ["Nb", "2d", 0, 0.5, 0.5], ["F", "4i", 0.2131, 0, 0.5624], ["F", "8j", 0.1041, 0.317, 0.7775]], "relaxed_in": "r²SCAN", "starting_structure": "a calculated one from the Open Quantum Materials Database"}, "ground_state": {"method": "r²SCAN", "program": "our DFT code", "energy_above_hull_meV_per_atom": 39, "magnetic_order": "ferromagnetic", "kind_of_order_is_decided_in_this_method": false}, "notes_on_the_results": {"notes": ["The remaining notes are on the crystal's structure and ground state.", "The magnetic order is undecided, since the lowest states are too close to rank with confidence.", "The gap depends on the order: in r²SCAN and on the same k-points, another state, with opposed spins and no net moment, has a gap that is 0.09 eV wider.", "Without a U, the gap in r²SCAN of a compound with moments on an open d shell can be several times too narrow."]}, "run_times": {"this_property": ["Our DFT code, r²SCAN single point with Bader charges (8 atoms, 360 k-points, spin-polarised): 17 s on 16 vCPUs (AMD EPYC)."]}}